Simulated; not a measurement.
{"series": "abstraction by a radical, as the face changes (reaction: Cl(g) + H* → HCl(g); crystal: 4H-SiC; cover of the other sites: H)", "what_changes": "the face", "about": "These values are gathered from the members' own records, and the series may have further members that aren't given here. A pair of members is compared in the methods that have both. The methods disagree on it if two put it in opposite orders, each by more than any stated margin, and it's otherwise too close to tell if one is within that margin. Signs are counted likewise. A percentage is null where the mean size is within the margin. Agreement between methods doesn't show that they're right.", "quantities": [{"quantity": "the saddle's energy from the gas, in eV", "methods_and_checks": ["Plane-wave PAW DFT on slabs in the DFT code, with no zero-point terms. A learned potential proposed the structures, r²SCAN+rVV10 converged them, and any other method is a single point on those. This sort of step missed our check against measurements. Against 3 measured activation energies for an H atom to take hydrogen from silicon or diamond, with zero-point terms added and the lowest of our mechanisms for each, r²SCAN+rVV10 was off by 0.15 eV on average (131% of their mean size), and too low in each. Most of that error is diamond's, as silicon has almost no barrier. RPBE has no dispersion term, so can put a state that dispersion binds, as it does a large adsorbed molecule, far too high. The methods' agreement is therefore also counted without it. A value “on a cluster” is a hybrid's on the slab, corrected to the named method on a cluster that is cut from it, and so isn't independent of that hybrid's."], "members": [{"member": "(000-1) with bilayer steps, at a surface Si atom at a step's edge", "note": "The path rises with no saddle."}, {"member": "(0001) with bilayer steps, at a surface C atom at a step's edge", "note": "Its own record lists a doubt. Its barrier is out of a deeper well, in which a bond has already changed.", "r²SCAN+rVV10": -0.39, "HSE06-D3(BJ)": -0.26, "rev-vdW-DF2": -0.46, "RPBE": -0.07, "ωB97M-V on a cluster": -0.01}, {"member": "(11-20), at a surface Si atom", "note": "Its own record lists a doubt.", "r²SCAN+rVV10": -0.58, "HSE06-D3(BJ)": -0.43, "rev-vdW-DF2": -0.66, "RPBE": -0.22, "ωB97M-V on a cluster": -0.16}], "agreement": {"margin": 0.03, "all methods but RPBE and ωB97M-V on a cluster": {"on_each_member's_sign": {"agree": 2, "disagree": 0}, "on_each_pair's_order": {"agree": 1, "disagree": 0}}, "all methods": {"on_each_member's_sign": {"agree": 1, "disagree": 0, "too_close_to_tell": 1}, "on_each_pair's_order": {"agree": 1, "disagree": 0}}, "HSE06-D3(BJ) against r²SCAN+rVV10": {"on_each_member's_sign": {"agree": 2, "disagree": 0}, "on_each_pair's_order": {"agree": 1, "disagree": 0}, "mean_difference": 0.14, "mean_absolute_difference_as_percent_of_the_mean_size": 28.9, "mean_absolute_difference_in_changes_between_members_as_percent_of_their_mean_size": 10.5}, "rev-vdW-DF2 against r²SCAN+rVV10": {"on_each_member's_sign": {"agree": 2, "disagree": 0}, "on_each_pair's_order": {"agree": 1, "disagree": 0}, "mean_difference": -0.075, "mean_absolute_difference_as_percent_of_the_mean_size": 15.5, "mean_absolute_difference_in_changes_between_members_as_percent_of_their_mean_size": 5.3}, "RPBE against r²SCAN+rVV10": {"on_each_member's_sign": {"agree": 2, "disagree": 0}, "on_each_pair's_order": {"agree": 1, "disagree": 0}, "mean_difference": 0.34, "mean_absolute_difference_as_percent_of_the_mean_size": 70.1, "mean_absolute_difference_in_changes_between_members_as_percent_of_their_mean_size": 21.1}, "ωB97M-V on a cluster against r²SCAN+rVV10": {"on_each_member's_sign": {"agree": 1, "disagree": 0, "too_close_to_tell": 1}, "on_each_pair's_order": {"agree": 1, "disagree": 0}, "mean_difference": 0.4, "mean_absolute_difference_as_percent_of_the_mean_size": 82.5, "mean_absolute_difference_in_changes_between_members_as_percent_of_their_mean_size": 21.1}}}, {"quantity": "the adsorption energy, in eV", "methods_and_checks": ["Plane-wave PAW DFT on slabs in the DFT code, with no zero-point terms. A learned potential proposed the structures, r²SCAN+rVV10 converged them, and any other method is a single point on those. This sort of step missed our check against measurements. Against 3 measured activation energies for an H atom to take hydrogen from silicon or diamond, with zero-point terms added and the lowest of our mechanisms for each, r²SCAN+rVV10 was off by 0.15 eV on average (131% of their mean size), and too low in each. Most of that error is diamond's, as silicon has almost no barrier. RPBE has no dispersion term, so can put a state that dispersion binds, as it does a large adsorbed molecule, far too high. The methods' agreement is therefore also counted without it. A value “on a cluster” is a hybrid's on the slab, corrected to the named method on a cluster that is cut from it, and so isn't independent of that hybrid's."], "members": [{"member": "(000-1) with bilayer steps, at a surface Si atom at a step's edge", "note": "Its own record lists a doubt. In its adsorbed state the surface is already a radical, so the gas has begun to react.", "r²SCAN+rVV10": -1.24, "CCSD(T) on a cluster": -0.79, "HSE06-D3(BJ)": -1.19, "rev-vdW-DF2": -1.29, "RPBE": -1.0, "ωB97M-V": -0.86}, {"member": "(0001) with bilayer steps, at a surface C atom at a step's edge", "note": "Its own record lists a doubt. Its barrier is out of a deeper well, in which a bond has already changed.", "r²SCAN+rVV10": -0.5, "HSE06-D3(BJ)": -0.26, "rev-vdW-DF2": -0.71, "RPBE": -0.37, "ωB97M-V on a cluster": -0.16}], "agreement": {"margin": 0.03, "all methods but CCSD(T) on a cluster and RPBE and ωB97M-V on a cluster": {"on_each_member's_sign": {"agree": 2, "disagree": 0}, "on_each_pair's_order": {"agree": 1, "disagree": 0}}, "all methods": {"on_each_member's_sign": {"agree": 2, "disagree": 0}, "on_each_pair's_order": {"agree": 1, "disagree": 0}}, "HSE06-D3(BJ) against r²SCAN+rVV10": {"on_each_member's_sign": {"agree": 2, "disagree": 0}, "on_each_pair's_order": {"agree": 1, "disagree": 0}, "mean_difference": 0.145, "mean_absolute_difference_as_percent_of_the_mean_size": 16.7, "mean_absolute_difference_in_changes_between_members_as_percent_of_their_mean_size": 25.7}, "rev-vdW-DF2 against r²SCAN+rVV10": {"on_each_member's_sign": {"agree": 2, "disagree": 0}, "on_each_pair's_order": {"agree": 1, "disagree": 0}, "mean_difference": -0.13, "mean_absolute_difference_as_percent_of_the_mean_size": 14.9, "mean_absolute_difference_in_changes_between_members_as_percent_of_their_mean_size": 21.6}, "RPBE against r²SCAN+rVV10": {"on_each_member's_sign": {"agree": 2, "disagree": 0}, "on_each_pair's_order": {"agree": 1, "disagree": 0}, "mean_difference": 0.185, "mean_absolute_difference_as_percent_of_the_mean_size": 21.3, "mean_absolute_difference_in_changes_between_members_as_percent_of_their_mean_size": 14.9}}}, {"quantity": "the reaction energy, in eV", "methods_and_checks": ["Plane-wave PAW DFT on slabs in the DFT code, with no zero-point terms. A learned potential proposed the structures, r²SCAN+rVV10 converged them, and any other method is a single point on those. This sort of step missed our check against measurements. Against 3 measured activation energies for an H atom to take hydrogen from silicon or diamond, with zero-point terms added and the lowest of our mechanisms for each, r²SCAN+rVV10 was off by 0.15 eV on average (131% of their mean size), and too low in each. Most of that error is diamond's, as silicon has almost no barrier. RPBE has no dispersion term, so can put a state that dispersion binds, as it does a large adsorbed molecule, far too high. The methods' agreement is therefore also counted without it. A value “on a cluster” is a hybrid's on the slab, corrected to the named method on a cluster that is cut from it, and so isn't independent of that hybrid's."], "members": [{"member": "(000-1) with bilayer steps, at a surface Si atom at a step's edge", "note": "Its own record lists a doubt.", "r²SCAN+rVV10": -0.71, "CCSD(T) on a cluster": -0.47, "HSE06-D3(BJ)": -0.63, "rev-vdW-DF2": -0.74, "RPBE": -0.81, "ωB97M-V": -0.47}, {"member": "(0001) with bilayer steps, at a surface C atom at a step's edge", "note": "Its own record lists a doubt. Its barrier is out of a deeper well, in which a bond has already changed.", "r²SCAN+rVV10": -0.19, "HSE06-D3(BJ)": -0.07, "rev-vdW-DF2": -0.17, "RPBE": -0.24, "ωB97M-V on a cluster": 0.02}, {"member": "(11-20), at a surface Si atom", "note": "Its own record lists a doubt.", "r²SCAN+rVV10": -0.7, "HSE06-D3(BJ)": -0.61, "rev-vdW-DF2": -0.73, "RPBE": -0.79, "ωB97M-V on a cluster": -0.45}], "agreement": {"margin": 0.03, "all methods but CCSD(T) on a cluster and RPBE and ωB97M-V on a cluster": {"on_each_member's_sign": {"agree": 3, "disagree": 0}, "on_each_pair's_order": {"agree": 2, "disagree": 0, "too_close_to_tell": 1}}, "all methods": {"on_each_member's_sign": {"agree": 2, "disagree": 0, "too_close_to_tell": 1}, "on_each_pair's_order": {"agree": 2, "disagree": 0, "too_close_to_tell": 1}}, "HSE06-D3(BJ) against r²SCAN+rVV10": {"on_each_member's_sign": {"agree": 3, "disagree": 0}, "on_each_pair's_order": {"agree": 2, "disagree": 0, "too_close_to_tell": 1}, "mean_difference": 0.0967, "mean_absolute_difference_as_percent_of_the_mean_size": 18.1, "mean_absolute_difference_in_changes_between_members_as_percent_of_their_mean_size": 7.7}, "rev-vdW-DF2 against r²SCAN+rVV10": {"on_each_member's_sign": {"agree": 3, "disagree": 0}, "on_each_pair's_order": {"agree": 2, "disagree": 0, "too_close_to_tell": 1}, "mean_difference": -0.0133, "mean_absolute_difference_as_percent_of_the_mean_size": 5.0, "mean_absolute_difference_in_changes_between_members_as_percent_of_their_mean_size": 9.6}, "RPBE against r²SCAN+rVV10": {"on_each_member's_sign": {"agree": 3, "disagree": 0}, "on_each_pair's_order": {"agree": 2, "disagree": 0, "too_close_to_tell": 1}, "mean_difference": -0.08, "mean_absolute_difference_as_percent_of_the_mean_size": 15.0, "mean_absolute_difference_in_changes_between_members_as_percent_of_their_mean_size": 9.6}, "ωB97M-V on a cluster against r²SCAN+rVV10": {"on_each_member's_sign": {"agree": 1, "disagree": 0, "too_close_to_tell": 1}, "on_each_pair's_order": {"agree": 1, "disagree": 0}, "mean_difference": 0.23, "mean_absolute_difference_as_percent_of_the_mean_size": 51.7, "mean_absolute_difference_in_changes_between_members_as_percent_of_their_mean_size": 7.8}}}]}